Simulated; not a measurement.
{"step": "Al(dmap)(CH3)2* → Al(CH3)2* + dmap*", "abbreviations": {"dmap": "1-dimethylamino-2-propoxide, C5H12NO"}, "face": "θ-CuAl₂(101)", "about": "Part of a network of reactions for the thermal atomic layer deposition of CuAl2 on itself. The slab was cut from the crystal at rev-vdW-DF2's lattice (a = 6.044, c = 4.870 Å), and is 6.3 Å thick, with its lowest 42% of atoms held and Al and Cu outermost. In rev-vdW-DF2 its surface energy is 20% above that of the lowest face that was tried, (001), at chemical potentials midway between those of the film's equilibria with its two neighbouring solids. In rev-vdW-DF2's tests of this slab with Cl, CO and an adatom, a finer k-mesh than the energies' moved an energy of adsorption by up to 0.03 eV (2.5%), a wider cell (where the site was the same) by 0.01 eV (1.1%), and more held layers by 0.11 eV (10.4%), where the percentages are of those energies' mean size. By rev-vdW-DF2's static energies this ending would take up more Al even at the film's Al-poor limit, so a lone fragment here binds to a face that would probably be partly covered. The film is taken to be this form of the crystal, though it may grow in another, or be amorphous.", "method": "Plane-wave PAW DFT in our DFT code. rev-vdW-DF2 made the structures and vibrations, from starts that learned potentials proposed, and r²SCAN+rVV10, optB88-vdW and RPBE are single points on those structures. optB88-vdW is close kin to rev-vdW-DF2, so their agreement shows little, and RPBE has no dispersion, so it binds large fragments too weakly. A star marks what is adsorbed. Each fragment is alone in its cell on a clean face, where a film that grows is crowded and rough. Energies are electronic, with no zero-point energy unless they say so. The slab is Al64Cu32, with its lowest 40 atoms held, in a cell of 1.88 nm² by 25 Å, with a dipole correction. Its k-mesh is 2×2 shifted for structures and 2×2 shifted for energies, which are extrapolated from a Gaussian smearing of 0.2 eV. Each energy had a search for lower electronic states. rev-vdW-DF2's also tested for a magnet, and the other methods have spin only where it found one. Wavenumbers are with the slab held still, so by the reduced mass the stretch of a bond to one of its atoms is too low, by up to about half where that atom is much the lighter. Reactants and products are each at their lowest found, and apart, from runs that aren't among those timed here. Free molecules and solids were relaxed in rev-vdW-DF2 too, in cells and meshes of their own, and each method has one cutoff for them and the slab. Atoms count as bonded within 1.22 times the sum of their covalent radii plus 0.1 Å, and hollows of different stacking aren't told apart.", "search": "The learned potential PET-MAD began 32 scans, and refined the lowest, which it also tried at 24 other places. Another learned potential climbed from 32 copies of the lowest tops. DFT tried 2 of the lowest paths, and a lower one may exist. Moves between sites and conformers are taken to be faster than the step. One calculator jumped between all these structures, which is the likely cause of any warning on its trajectory's energy.", "known_errors": ["Against 15 barriers of small molecules on Ru, Rh, Ir and NiAl, derived from measurements (three are those of functionals that match molecular beams, one of them RPBE), the mean absolute error was 0.41 eV (46% of the mean size) in rev-vdW-DF2, 0.50 (55%) in r²SCAN+rVV10, 0.35 (39%) in optB88-vdW and 0.16 (18%) in RPBE. On average rev-vdW-DF2 put the 7 from the gas 0.56 eV (77%) too low, the 5 splittings on the surface 0.29 eV (31%) too low and the 3 recombinations 0.28 eV (22%) too high. In rev-vdW-DF2, 29 differences between them of over 0.2 eV (0.87 on average) were 58% off, and 86% had the right sign. So rev-vdW-DF2 missed our pass mark (0.2 eV and 25%, with differences under 50% off and 85% right in sign). RPBE met it. Trends between faces are barely tested. No measured case had a halogen, a precursor or a large ligand, or was on Mo or a silicide.", "In all 26 whole reactions that were checked against tabulated enthalpies (of metal halides, carbonyls and RuO₄), all four methods put the way from the gaseous precursor to the film too far uphill, by a mean 1.6 to 1.9 eV a molecule (47% to 57% of the mean size). Their spread doesn't show this error, and how it's shared among the steps is unknown.", "A random 162 steps were searched again on PET-MAD alone, about three times as hard and from another seed. In rev-vdW-DF2 its top was over 0.1 eV lower (about 14% of a typical barrier) in 24, and that much higher in 11. Only 10 of the lower ones were converged saddles that lead to the products, and those were at most 0.5 eV lower.", "As a test of the program alone, VASP made r²SCAN+rVV10 single points on the same structures for 1099 steps of smaller fragments without spin. Its barriers differed from our DFT code's by a mean 0.004 eV (0.6% of their mean size), and by at most 0.03."], "outcome": "The top is a saddle that was converged on DFT's forces, with a negative curvature along its mode. DFT relaxations from its two sides gave the structures before and after it. Those could stop at 0.05 eV/Å, so either may be a shelf and no true minimum. It's the highest point of a path of several stages, not all of which DFT followed.", "top_above_the_reactants_eV": {"rev-vdW-DF2": 0.79, "r²SCAN+rVV10": 0.92, "optB88-vdW": 0.78, "RPBE": 0.89, "range": "0.14 eV, 17% of their mean size (0.14 eV without RPBE)"}, "top_above_the_free_molecule_eV": {"rev-vdW-DF2": -0.68, "r²SCAN+rVV10": -0.76, "optB88-vdW": -0.82, "RPBE": 0.7, "range": "1.52 eV, 205% of their mean size (0.14 eV without RPBE)", "signs": "differ, but only by RPBE's"}, "reaction_energy_eV": {"rev-vdW-DF2": 0.2, "r²SCAN+rVV10": 0.26, "optB88-vdW": 0.22, "RPBE": 0.3, "range": "0.10 eV, 41% of their mean size (0.06 eV without RPBE)", "signs": "agree"}, "rates": {"about": "By transition-state theory, at kT/h over the highest in free energy of the top and the two sides, with no tunnelling, diffusion or count of equivalent paths. Where two fragments meet, a constant is per site, and is to be multiplied by both coverages. The adsorbate's atoms vibrate harmonically on a rigid slab, with imaginary modes and those under 50 cm⁻¹ raised to that, which understates the entropy of what is loosely bound.", "°C": [200, 300, 400], "forward": {"rev-vdW-DF2_zero_point_change_to_the_top_eV": -0.04, "rev-vdW-DF2_prefactor_over_the_top_at_300_°C_per_s": "2.1e+12", "log10_rate_constant_per_s": {"rev-vdW-DF2": [4.3, 5.7, 6.7], "r²SCAN+rVV10": [2.9, 4.6, 5.8], "optB88-vdW": [4.4, 5.8, 6.8], "RPBE": [3.2, 4.8, 6.0], "range": [1.5, 1.2, 1.0], "range_without_RPBE": [1.5, 1.2, 1.0]}}, "backward": {"rev-vdW-DF2_zero_point_change_to_the_top_eV": 0.01, "rev-vdW-DF2_prefactor_over_the_top_at_300_°C_per_s": "1.6e+11", "log10_rate_constant_per_s": {"rev-vdW-DF2": [4.8, 5.9, 6.7], "r²SCAN+rVV10": [4.2, 5.4, 6.2], "optB88-vdW": [5.2, 6.2, 6.9], "RPBE": [4.9, 6.0, 6.7], "range": [1.0, 0.8, 0.7], "range_without_RPBE": [1.0, 0.8, 0.7]}}, "from_the_gas": {"about": "Of an ideal gas that is trapped at every collision, and then either leaves or takes this step, on 15 sites a nm².", "collisions_per_site_and_s_at_10_Pa": [6400.0, 5800.0, 5400.0], "log10_chance_per_collision": {"rev-vdW-DF2": [0.0, -0.3, -0.8], "r²SCAN+rVV10": [0.0, -0.1, -0.4], "optB88-vdW": [0.0, 0.0, -0.2], "RPBE": [-13.6, -12.1, -11.1], "range": [13.6, 12.1, 10.9], "range_without_RPBE": [0.0, 0.3, 0.6]}}}, "in_rev-vdW-DF2": {"apart": {"Al(dmap)(CH3)2*": "O to 1 Al", "Al(CH3)2*": "Al to 1 Al and 1 Cu", "dmap*": "O to 2 Al; N to 1 Al"}, "along_the_path": {"before": {"eV_against_the_top_on_the_structures_mesh": -0.49, "parting_Al1–O16_Å": 1.92, "bonded": "Al to 2 Al and 1 Cu; O to 1 Al; N to 1 Al"}, "top": {"eV_against_the_top_on_the_structures_mesh": 0.0, "parting_Al1–O16_Å": 3.13, "bonded": "Al to 1 Al and 1 Cu; O to 1 Al; N to 1 Al"}, "after": {"eV_against_the_top_on_the_structures_mesh": -0.43, "parting_Al1–O16_Å": 4.7, "bonded": "Al to 1 Al and 1 Cu; O to 2 Al; N to 1 Al"}}, "at_the_top": {"bonds_to_the_slab_Å": {"Al1–Cu(s)": [2.48], "Al1–Al(s)": [2.84], "O16–Al(s)": [1.78], "N20–Al(s)": [2.26]}, "own_bonds_Å": {"Al1–C2": 1.99, "Al1–C6": 1.98, "C10–C14": 1.52, "C14–O16": 1.42, "C14–C17": 1.53, "C17–N20": 1.49, "N20–C21": 1.48, "N20–C25": 1.48}, "bader_charge_e": -0.49, "bader_charges_e": {"Al1": 1.91, "C2": -0.7, "C6": -0.72, "C10": 0.02, "C14": 0.53, "O16": -1.33, "C17": 0.28, "N20": -1.08, "C21": 0.28, "C25": 0.28}, "work_function_eV": {"clean": 4.58, "with_it": 4.02}, "d_band_centre_of_the_bonded_atoms_when_clean_eV": -3.3, "largest_move_of_a_slab_atom_Å": 0.55, "wavenumbers_cm-1": "62i 52 58 66 84 101 111 115 123 130 149 163 170 184 215 223 226 239 246 268 304 370 405 452 490 527 541 564 586 590 635 640 702 820 852 904 926 980 1000 1055 1076 1083 1111 1153 1159 1167 1173 1223 1255 1286 1315 1344 1358 1387 1387 1391 1394 1406 1413 1421 1426 1430 1441 1444 1448 1451 2809 2902 2906 2910 2911 2920 2944 2972 2977 2984 2986 2991 3009 3012 3013 3021 3023 3066", "structure_Å": "Al1 0.00 0.00 2.01; C2 -1.43 0.25 3.37; H3 -2.46 0.17 2.99; H4 -1.33 -0.38 4.27; H5 -1.29 1.29 3.70; C6 1.81 0.37 2.73; H7 2.58 -0.33 2.39; H8 2.14 1.38 2.44; H9 1.76 0.34 3.83; C10 2.29 -3.29 3.65; H11 3.24 -3.39 3.10; H12 2.19 -2.24 3.97; H13 2.35 -3.93 4.54; C14 1.14 -3.70 2.76; H15 1.27 -4.77 2.48; O16 1.10 -2.90 1.58; C17 -0.22 -3.52 3.44; H18 -0.34 -4.15 4.34; H19 -0.30 -2.46 3.75; N20 -1.31 -3.80 2.46; C21 -1.64 -5.24 2.52; H22 -2.03 -5.50 3.52; H23 -0.76 -5.85 2.30; H24 -2.42 -5.47 1.77; C25 -2.53 -3.04 2.81; H26 -2.34 -1.97 2.70; H27 -2.84 -3.26 3.85; H28 -3.34 -3.32 2.13; Cu(s) -0.67 -0.74 -0.26; Al(s) -0.72 1.79 -0.07; Al(s) -0.33 -3.12 0.54"}}, "notes": ["Whatever has over nine atoms other than H is in a wider cell than the rest. Each energy is taken against its own cell's clean slab.", "No barrier was sought between the gas and its adsorbed state."], "run_times": ["a search for a fragment's poses with the learned potential PET-MAD (124 atoms): 1,306 s on 16 vCPUs (Intel Xeon).", "a search for a step's saddles with the learned potential PET-MAD (124 atoms): 3,419 s on 16 vCPUs (Intel Xeon).", "rev-vdW-DF2 search for a saddle and its ends in our DFT code, with the learned potential PET-MAD choosing the steps (124 atoms): 3,909 s on 16 vCPUs (Intel Xeon).", "rev-vdW-DF2 relaxation of a slab in our DFT code (96 atoms): 142 s on 16 vCPUs (Intel Xeon).", "rev-vdW-DF2 single point on a slab in our DFT code, with a search for lower electronic states, 3 runs (96 to 124 atoms): 40 to 200 s each on 16 vCPUs (AMD EPYC, Intel Xeon).", "r²SCAN+rVV10 single point on a slab in our DFT code, with a search for lower electronic states, 2 runs (96 to 124 atoms): 136 to 142 s each on 16 vCPUs (AMD EPYC, Intel Xeon).", "optB88-vdW single point on a slab in our DFT code, with a search for lower electronic states, 2 runs (96 to 124 atoms): 31 to 39 s each on 16 vCPUs (AMD EPYC).", "RPBE single point on a slab in our DFT code, with a search for lower electronic states, 2 runs (96 to 124 atoms): 27 to 31 s each on 16 vCPUs (AMD EPYC).", "searches for saddles and their ends with a learned potential, and not DFT (124 atoms): 14 s on one shared H100.", "rev-vdW-DF2 force constants of an adsorbate by finite differences in our DFT code, 5 runs (124 atoms): 734 to 2,130 s each on 16 vCPUs (AMD EPYC, Intel Xeon)."]}